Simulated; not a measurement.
{"formula": "La2GaAlO6", "space_group": "C2/m", "property": "relaxed structure and formation energy", "method": {"name": "r²SCAN", "program": "dft", "known_error": "On oxides and halides in our tests, it missed measured formation enthalpies by 0.07 eV per atom and volumes by 1% on average. Its competing phases and elements may have used any of our builds. Put on one zero, their energies agreed within 0.13 meV per atom in nine of ten, but about one magnetic run in fifty ended in another state."}, "notes": ["The hull is built from a list of measured and predicted phases of these elements, in the same method. Most of those were relaxed by a learned potential and then loosely by DFT, which in a few left the potential's cell as it was.", "A label such as O1 counts that element's sites, in the structure's order.", "Our list of phases has no other structure of this formula, so none was compared.", "The gap in r²SCAN is typically 20 to 30% too narrow, by our tests."], "values": {"formation_energy_eV_per_atom": -3.287, "energy_above_hull_meV_per_atom": 4, "cohesive_energy_eV_per_atom": 6.42, "band_gap_eV": 4.39, "gap_is_direct": false, "least_direct_gap_eV": 4.51, "density_g_per_cm3": 6.89, "volume_Å3_per_atom": 11.34, "magnetic_order": "none", "dimensions_of_bonding": 3, "is_polar": false, "nearest_neighbours_Å": {"Al–O": 1.9, "Ga–O": 1.97, "La–O": 2.43}, "neighbours": {"La": "12 O at 2.43 to 3.03 Å [LaO₁₂ cuboctahedron]", "Ga": "6 O at 1.97 Å [GaO₆ octahedron]", "Al": "6 O (4 at 1.90 and 2 at 1.91 Å) [AlO₆ octahedron]", "O1": "1 Al at 1.91 Å, 1 Ga at 1.97 Å (Al–O–Ga 161°) and 4 La (1 at 2.43, 2 at 2.73 and 1 at 3.03 Å)", "O2": "1 Al at 1.90 Å, 1 Ga at 1.97 Å (Al–O–Ga 166°) and 4 La (2 at 2.55, 1 at 2.89 and 1 at 2.90 Å)"}, "shortest_distances_of_other_pairs_Å": {"La–Al": 3.32, "La–Ga": 3.32, "La–La": 3.83, "Ga–Al": 3.83}, "lowest_mixture_of_other_formulas": [{"formula": "LaAlO3", "space_group": "R-3c", "share_of_atoms": 0.5, "formation_energy_eV_per_atom": -3.617, "structure_is_from": "the Materials Project"}, {"formula": "LaGaO3", "space_group": "Pnma", "share_of_atoms": 0.5, "formation_energy_eV_per_atom": -2.966, "structure_is_from": "the Materials Project"}], "energy_above_that_mixture_meV_per_atom": 4}, "structure": {"cell": {"a": 9.402, "b": 5.424, "c": 5.46, "beta": 125.44}, "sites": [["La", "4i", 0.2499, 0, 0.747], ["Ga", "2a", 0, 0, 0], ["Al", "2d", 0, 0.5, 0.5], ["O", "4i", 0.2546, 0, 0.1967], ["O", "8j", 0.0304, 0.2542, 0.2853]], "relaxed_in": "r²SCAN", "before_relaxation": {"source": "a calculated one from the Alexandria database", "space_group": "P2_1/c", "cell": {"a": 5.506, "b": 5.47, "c": 9.493, "beta": 125.36}, "sites": [["La", "4e", 0.2549, 0.0133, 0.7502], ["Ga", "2a", 0, 0, 0], ["Al", "2d", 0.5, 0, 0.5], ["O", "4e", 0.1892, 0.0059, 0.2552], ["O", "4e", 0.2751, 0.7295, 0.0352], ["O", "4e", 0.3063, 0.2386, 0.0354]]}}, "notes_on_the_results": {"notes": ["DFT reaches this structure both by itself and after a learned potential has taken the relaxation's first steps. No distortion of lower symmetry was looked for, except any that an order of spins or orbitals brings, so the crystal may be unstable against one.", "The crystal's relaxation began in space group P2_1/c with 20 atoms in the primitive cell, and ended within 0.03 Å of the higher symmetry of space group C2/m.", "Through its 12 O, La shares faces with 6 La, 4 Ga and 4 Al, and corners with 12 La. Through its 6 O, Ga shares faces with 8 La, and corners with 6 Al. Through its 6 O, Al shares faces with 8 La, and corners with 6 Ga.", "The formation energy is relative to double hcp La, α-Ga, fcc Al and O₂ molecules.", "No moments survive from a start with parallel spins.", "The band gap is indirect, from the zone-boundary point k = (0.5, 0.5, −0.5) to Γ. The least direct gap lies at Γ. Here k is in the reciprocal axes of the conventional cell."]}, "run_times": {"relaxation_and_ground_state": ["The learned potential PET-MAD, first guess at the structure, which DFT may not use (20 atoms): 18 s on 4 vCPUs (AMD EPYC).", "r²SCAN single point, 4 runs: from 9 s (10 atoms, 72 k-points, spin-polarised) to 18 s (20 atoms, 36 k-points, spin-polarised) on 4 vCPUs (AMD EPYC), summing to 56 s.", "r²SCAN single point (20 atoms, 200 k-points): 10 s on 16 vCPUs (AMD EPYC).", "r²SCAN relaxation (20 atoms, 36 k-points, 7 steps): 9 s on 16 vCPUs (AMD EPYC).", "r²SCAN relaxation, 2 runs: 9 s (10 atoms, 72 k-points, 2 steps) and 14 s (20 atoms, 24 k-points, 5 steps) on 4 vCPUs (AMD EPYC).", "r²SCAN single point with band energies, 2 runs (10 atoms, 72 k-points): 7 s (bands at 12 k-points) and 11 s (bands at 151 k-points) on 4 vCPUs (AMD EPYC).", "Together these used 13 vCPU-minutes."]}}